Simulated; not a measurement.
{"series": "AlN with n B on cation sites, in a cell of 48 formula units, as a film at +2% strain", "what_changes": "the number n", "about": "These values are gathered from the members' own records, and the series may have further members that aren't given here. A pair of members is compared in the methods that have both. The methods disagree on it if two put it in opposite orders, each by more than any stated margin, and it's otherwise too close to tell if one is within that margin. Signs are counted likewise. A percentage is null where the mean size is within the margin. Agreement between methods doesn't show that they're right.", "quantities": [{"quantity": "the wurtzite phase's gap, in eV", "methods_and_checks": ["DFT, from structures that the learned potential PET-MAD proposed. Each semilocal functional has its own relaxations, and any other method is a single point on those of r²SCAN+rVV10. A film is a bulk cell, strained from its own composition's stress-free wurtzite phase. The gap counts a defect's level. The nearest checks against measurements follow. The HSE06 gap, against AlScN, AlBN, AlYN and ZnMgO films: 12% off on 13 values (mark 10%); the changes are 39% off; 7 of 8 go the right way. This missed our marks."], "members": [{"member": "n = 0 (Al48N48)", "r²SCAN+rVV10": 4.47, "r²SCAN": 4.48, "PBEsol": 3.7, "LDA": 4.0, "HSE06": 5.2, "G₀W₀@r²SCAN": 5.96}, {"member": "n = 2 (Al46B2N48)", "r²SCAN+rVV10": 4.51, "r²SCAN": 4.52, "PBEsol": 3.75, "LDA": 4.04, "HSE06": 5.25}, {"member": "n = 4 (Al44B4N48)", "r²SCAN+rVV10": 4.54, "r²SCAN": 4.56, "PBEsol": 3.79, "LDA": 4.07, "HSE06": 5.3}, {"member": "n = 8 (Al40B8N48)", "r²SCAN+rVV10": 4.64, "r²SCAN": 4.66, "PBEsol": 3.89, "LDA": 4.14, "HSE06": 5.42}], "agreement": {"margin": 0.03, "all methods": {"on_each_member's_sign": {"agree": 4, "disagree": 0}, "on_each_pair's_order": {"agree": 5, "disagree": 0, "too_close_to_tell": 1}}, "r²SCAN against r²SCAN+rVV10": {"on_each_member's_sign": {"agree": 4, "disagree": 0}, "on_each_pair's_order": {"agree": 5, "disagree": 0, "too_close_to_tell": 1}, "mean_difference": 0.015, "mean_absolute_difference_as_percent_of_the_mean_size": 0.3, "mean_absolute_difference_in_changes_between_members_as_percent_of_their_mean_size": 7.4}, "PBEsol against r²SCAN+rVV10": {"on_each_member's_sign": {"agree": 4, "disagree": 0}, "on_each_pair's_order": {"agree": 5, "disagree": 0, "too_close_to_tell": 1}, "mean_difference": -0.757, "mean_absolute_difference_as_percent_of_the_mean_size": 16.7, "mean_absolute_difference_in_changes_between_members_as_percent_of_their_mean_size": 13.0}, "LDA against r²SCAN+rVV10": {"on_each_member's_sign": {"agree": 4, "disagree": 0}, "on_each_pair's_order": {"agree": 5, "disagree": 0, "too_close_to_tell": 1}, "mean_difference": -0.477, "mean_absolute_difference_as_percent_of_the_mean_size": 10.5, "mean_absolute_difference_in_changes_between_members_as_percent_of_their_mean_size": 16.7}, "HSE06 against r²SCAN+rVV10": {"on_each_member's_sign": {"agree": 4, "disagree": 0}, "on_each_pair's_order": {"agree": 5, "disagree": 0, "too_close_to_tell": 1}, "mean_difference": 0.753, "mean_absolute_difference_as_percent_of_the_mean_size": 16.6, "mean_absolute_difference_in_changes_between_members_as_percent_of_their_mean_size": 31.5}}}, {"quantity": "the barrier to uniform reversal by the layered hexagonal structure, in meV per formula unit", "methods_and_checks": ["DFT, from structures that the learned potential PET-MAD proposed. Each semilocal functional has its own relaxations, and any other method is a single point on those of r²SCAN+rVV10. A film is a bulk cell, strained from its own composition's stress-free wurtzite phase. A barrier is its top over the starting state, so it leaves out the larger climb from any lower structure on the way. Barriers have no measured values. The nearest checks against measurements follow, for r²SCAN+rVV10. The steepest slope of a uniform reversal's energy against its polarisation, in stress-free cells, against alloy films' coercive fields: 4.0 times as large on 9 values (mark 50%). This missed our marks. In clamped AlScN it's 6 times. Films switch by nuclei and moving walls. That slope's relative changes, against those of coercive fields: the changes are 39% off; 12 of 14 go the right way. This met our marks."], "members": [{"member": "n = 0 (Al48N48)", "r²SCAN+rVV10": 282.4, "r²SCAN": 290.3, "PBEsol": 250.1, "LDA": 252.0, "HSE06": 280.7, "RPA@r²SCAN": 287.3}, {"member": "n = 2 (Al46B2N48)", "r²SCAN+rVV10": 293.9, "r²SCAN": 299.5, "PBEsol": 264.8, "LDA": 268.7, "HSE06": 291.9}, {"member": "n = 4 (Al44B4N48)", "r²SCAN+rVV10": 286.0, "r²SCAN": 289.7, "PBEsol": 261.6, "LDA": 267.6, "HSE06": 283.8}, {"member": "n = 8 (Al40B8N48)", "r²SCAN+rVV10": 290.8, "r²SCAN": 290.4, "PBEsol": 275.4, "LDA": 284.9, "HSE06": 289.4}], "agreement": {"margin": 2.0, "all methods": {"on_each_member's_sign": {"agree": 4, "disagree": 0}, "on_each_pair's_order": {"agree": 1, "disagree": 1, "too_close_to_tell": 4}}, "r²SCAN against r²SCAN+rVV10": {"on_each_member's_sign": {"agree": 4, "disagree": 0}, "on_each_pair's_order": {"agree": 3, "disagree": 0, "too_close_to_tell": 3}, "mean_difference": 4.2, "mean_absolute_difference_as_percent_of_the_mean_size": 1.5, "mean_absolute_difference_in_changes_between_members_as_percent_of_their_mean_size": 68.2}, "PBEsol against r²SCAN+rVV10": {"on_each_member's_sign": {"agree": 4, "disagree": 0}, "on_each_pair's_order": {"agree": 5, "disagree": 1}, "mean_difference": -25.3, "mean_absolute_difference_as_percent_of_the_mean_size": 8.8, "mean_absolute_difference_in_changes_between_members_as_percent_of_their_mean_size": 141.0}, "LDA against r²SCAN+rVV10": {"on_each_member's_sign": {"agree": 4, "disagree": 0}, "on_each_pair's_order": {"agree": 4, "disagree": 1, "too_close_to_tell": 1}, "mean_difference": -20.0, "mean_absolute_difference_as_percent_of_the_mean_size": 6.9, "mean_absolute_difference_in_changes_between_members_as_percent_of_their_mean_size": 204.3}, "HSE06 against r²SCAN+rVV10": {"on_each_member's_sign": {"agree": 4, "disagree": 0}, "on_each_pair's_order": {"agree": 6, "disagree": 0}, "mean_difference": -1.83, "mean_absolute_difference_as_percent_of_the_mean_size": 0.6, "mean_absolute_difference_in_changes_between_members_as_percent_of_their_mean_size": 6.9}}}, {"quantity": "the barrier on the lowest free path found, in meV per formula unit", "methods_and_checks": ["DFT, from structures that the learned potential PET-MAD proposed. Each semilocal functional has its own relaxations, and any other method is a single point on those of r²SCAN+rVV10. A film is a bulk cell, strained from its own composition's stress-free wurtzite phase. A barrier is its top over the starting state, so it leaves out the larger climb from any lower structure on the way. On a free path the rows of atoms needn't reverse in step, so its barrier depends on the cell's size. The main method is r²SCAN+rVV10. The other methods have only the saddle that is highest in the main one. Barriers have no measured values. The nearest checks against measurements follow, for r²SCAN+rVV10. The steepest slope of a uniform reversal's energy against its polarisation, in stress-free cells, against alloy films' coercive fields: 4.0 times as large on 9 values (mark 50%). This missed our marks. In clamped AlScN it's 6 times. Films switch by nuclei and moving walls. That slope's relative changes, against those of coercive fields: the changes are 39% off; 12 of 14 go the right way. This met our marks."], "members": [{"member": "n = 0 (Al48N48)", "r²SCAN+rVV10": 86.8, "r²SCAN": 83.9, "PBEsol": 84.0, "LDA": 87.0, "HSE06": 84.4}, {"member": "n = 2 (Al46B2N48)", "r²SCAN+rVV10": 79.4, "r²SCAN": 76.5, "PBEsol": 76.5, "LDA": 79.4, "HSE06": 76.8}, {"member": "n = 4 (Al44B4N48)", "r²SCAN+rVV10": 78.4, "r²SCAN": 74.9, "PBEsol": 76.8, "LDA": 80.2, "HSE06": 75.4}, {"member": "n = 8 (Al40B8N48)", "r²SCAN+rVV10": 75.6, "r²SCAN": 72.6, "PBEsol": 72.8, "LDA": 76.1, "HSE06": 72.1}], "agreement": {"margin": 2.0, "all methods": {"on_each_member's_sign": {"agree": 4, "disagree": 0}, "on_each_pair's_order": {"agree": 5, "disagree": 0, "too_close_to_tell": 1}}, "r²SCAN against r²SCAN+rVV10": {"on_each_member's_sign": {"agree": 4, "disagree": 0}, "on_each_pair's_order": {"agree": 5, "disagree": 0, "too_close_to_tell": 1}, "mean_difference": -3.07, "mean_absolute_difference_as_percent_of_the_mean_size": 3.8, "mean_absolute_difference_in_changes_between_members_as_percent_of_their_mean_size": 5.5}, "PBEsol against r²SCAN+rVV10": {"on_each_member's_sign": {"agree": 4, "disagree": 0}, "on_each_pair's_order": {"agree": 5, "disagree": 0, "too_close_to_tell": 1}, "mean_difference": -2.53, "mean_absolute_difference_as_percent_of_the_mean_size": 3.2, "mean_absolute_difference_in_changes_between_members_as_percent_of_their_mean_size": 11.3}, "LDA against r²SCAN+rVV10": {"on_each_member's_sign": {"agree": 4, "disagree": 0}, "on_each_pair's_order": {"agree": 5, "disagree": 0, "too_close_to_tell": 1}, "mean_difference": 0.625, "mean_absolute_difference_as_percent_of_the_mean_size": 0.8, "mean_absolute_difference_in_changes_between_members_as_percent_of_their_mean_size": 16.5}, "HSE06 against r²SCAN+rVV10": {"on_each_member's_sign": {"agree": 4, "disagree": 0}, "on_each_pair's_order": {"agree": 5, "disagree": 0, "too_close_to_tell": 1}, "mean_difference": -2.88, "mean_absolute_difference_as_percent_of_the_mean_size": 3.6, "mean_absolute_difference_in_changes_between_members_as_percent_of_their_mean_size": 10.7}}}, {"quantity": "the polarisation that reverses by the layered hexagonal structure, in μC/cm²", "methods_and_checks": ["DFT, from structures that the learned potential PET-MAD proposed. Each semilocal functional has its own relaxations, and any other method is a single point on those of r²SCAN+rVV10. A film is a bulk cell, strained from its own composition's stress-free wurtzite phase. The nearest checks against measurements follow, for r²SCAN+rVV10. The polarisation, against the remanent one of AlScN, AlBN, AlYN, AlGdN, GaScN and ZnMgO films: 7% off on 15 values (mark 10%); the changes are 37% off; 6 of 6 go the right way. This met our marks."], "members": [{"member": "n = 0 (Al48N48)", "r²SCAN+rVV10": 125.6, "r²SCAN": 125.4, "PBEsol": 124.0, "LDA": 126.0}, {"member": "n = 2 (Al46B2N48)", "r²SCAN+rVV10": 127.8, "r²SCAN": 127.8, "PBEsol": 126.2, "LDA": 128.1}, {"member": "n = 4 (Al44B4N48)", "r²SCAN+rVV10": 129.7, "r²SCAN": 129.6, "PBEsol": 128.0, "LDA": 129.9}, {"member": "n = 8 (Al40B8N48)", "r²SCAN+rVV10": 134.7, "r²SCAN": 134.7, "PBEsol": 133.0, "LDA": 134.6}], "agreement": {"margin": 0.3, "all methods": {"on_each_member's_sign": {"agree": 4, "disagree": 0}, "on_each_pair's_order": {"agree": 6, "disagree": 0}}, "r²SCAN against r²SCAN+rVV10": {"on_each_member's_sign": {"agree": 4, "disagree": 0}, "on_each_pair's_order": {"agree": 6, "disagree": 0}, "mean_difference": -0.075, "mean_absolute_difference_as_percent_of_the_mean_size": 0.1, "mean_absolute_difference_in_changes_between_members_as_percent_of_their_mean_size": 2.4}, "PBEsol against r²SCAN+rVV10": {"on_each_member's_sign": {"agree": 4, "disagree": 0}, "on_each_pair's_order": {"agree": 6, "disagree": 0}, "mean_difference": -1.65, "mean_absolute_difference_as_percent_of_the_mean_size": 1.3, "mean_absolute_difference_in_changes_between_members_as_percent_of_their_mean_size": 1.4}, "LDA against r²SCAN+rVV10": {"on_each_member's_sign": {"agree": 4, "disagree": 0}, "on_each_pair's_order": {"agree": 6, "disagree": 0}, "mean_difference": 0.2, "mean_absolute_difference_as_percent_of_the_mean_size": 0.2, "mean_absolute_difference_in_changes_between_members_as_percent_of_their_mean_size": 5.5}}}]}